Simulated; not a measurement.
{"series": "Ti in place of the oxide's cation at the interface, for monoclinic HfO₂ between electrodes, by the electrode", "what_changes": "the electrode", "about": "These values are gathered from the members' own records, and the series may have further members that aren't given here. A pair of members is compared in the methods that have both. The methods disagree on it if two put it in opposite orders, each by more than any stated margin, and it's otherwise too close to tell if one is within that margin. Signs are counted likewise. A percentage is null where the mean size is within the margin. Agreement between methods doesn't show that they're right.", "quantities": [{"quantity": "the formation energy at the electrode's Fermi level, with atoms from their elements, in eV"}, {"quantity": "the shift of the electron barrier at the nearer interface, scaled in proportion to 10¹⁴ defects per cm², in eV", "methods_and_checks": ["Plane-wave PAW DFT, with waves that fade out about a cutoff of 510 eV and end at 561, a shifted 2×2×1 k-mesh and 0.2 eV of Gaussian smearing, extrapolated to none. The meta-GGA r²SCAN relaxed all the atoms, and so did the screened hybrid HSE06 for a defect that was put over 3.5 Å into the oxide. The other values, with the meta-GGA LAK's and the GGA PBEsol's, are single points on r²SCAN's structures. Each functional's last run had a search for lower electronic states, and a free spin unless a note says otherwise. A hybrid gives the oxide the widest gap of these, and is the least suited to the metal. Against 10 measured barriers for electrons, in stacks with stoichiometric interfaces, HSE06 was 1.34 eV off on average (42% of their size), mostly too low. That failed our check, as it did no better between like cases than predicting no change. Against 8 measured barriers for electrons, in stacks with oxidised interfaces, HSE06 was 0.80 eV off on average (25% of their size), mostly too low. That failed our check, as it did no better between like cases than predicting no change. A defect's shift of the barrier had the measured sign in 9 of 9 cases in HSE06, as a median over sites, though 7 of those medians were under 0.1 eV. No formation energy or size of a shift was checked. The members also differ in their sites' own bonding. Each stack has its own density, of 6 to 11 × 10¹³ defects per cm², and no energy is corrected to a lone defect."], "members": [{"member": "Mo(110) with 5.6 more O per nm², on the oxide's (010) face, 3.2 Å from the electrode's outer plane at interface 1, in the monoclinic HfO₂, where Hf91 had seven O", "HSE06": 0.04, "LAK": 0.07, "r²SCAN": 0.07, "PBEsol": 0.07}, {"member": "Mo(110), on the oxide's (010) face, 2.6 Å from the electrode's outer plane at interface 1, where Hf84 had five O and one Mo", "HSE06": 0.09, "LAK": 0.09, "r²SCAN": 0.09, "PBEsol": 0.07}, {"member": "TiN(001) with 3.7 more O per nm², on the oxide's (010) face, 3.2 Å from the electrode's outer plane at interface 1, in the monoclinic HfO₂, where Hf131 had six O", "HSE06": 0.02, "LAK": 0.02, "r²SCAN": 0.02, "PBEsol": 0.02}, {"member": "TiN(001) with 7.5 more O per nm², on the oxide's (010) face, 2.9 Å from the electrode's outer plane at interface 1, where Hf130 had seven O", "note": "In HSE06 the spins of far atoms differ from the clean stack's, which adds noise to that energy.", "HSE06": 0.11, "LAK": 0.11, "r²SCAN": 0.1, "PBEsol": 0.09}, {"member": "TiN(001), on the oxide's (010) face, 3.3 Å from the electrode's outer plane at interface 1, in the monoclinic HfO₂, where Hf136 had seven O", "note": "In r²SCAN O137 has left its site, 4.2 Å from the electrode's outer plane at interface 1, in the monoclinic HfO₂, for a place 1.7 Å away and 4.3 Å from the electrode's outer plane at interface 1, in the monoclinic HfO₂. So the values are of the defect together with that rearrangement. In r²SCAN the bonding also changed over 5 Å from the defect (Hf153–O169), which is particular to this model, and the bands' shifts include that dipole. Atoms there moved by up to 0.7 Å, so in another cell the energy could differ by half an eV or more. The barrier's shift is this form's, and not the defect's in general. In r²SCAN another form, in which no atom has left its site, is 0.45 eV higher, and at this cell's density shifts it by −0.02 eV instead of +0.20. The defect's forces on r²SCAN's structure reach 0.7 eV/Å in HSE06, so a relaxation of its own would lower that energy. The clean oxide has filled states of its own in its gap, 0.6 eV under the Fermi level in r²SCAN. The electrode has drawn O outwards, so that the oxide's outer layers are rebuilt and have O vacancies of their own. ", "HSE06": 0.02, "LAK": 0.25, "r²SCAN": 0.21, "PBEsol": 0.12}, {"member": "TiN(111), on the oxide's (001) face, 2.8 Å from the electrode's outer plane at interface 1, where Hf163 had six O", "note": "In PBEsol the oxide's inner atoms hold a little charge at the Fermi level, in the tails of the electrode's states or in states of their own.", "LAK": 0.22, "r²SCAN": 0.21, "PBEsol": 0.11}, {"member": "Ti₃AlC(001), on the oxide's (001) face, 3.0 Å from the electrode's outer plane at interface 1, where Hf114 had six O", "note": "The barrier's shift is this form's, and not the defect's in general. In r²SCAN another form is 0.07 eV higher, and at this cell's density shifts it by +0.34 eV instead of +0.18. In PBEsol the oxide's inner atoms hold a little charge at the Fermi level, in the tails of the electrode's states or in states of their own. With a free spin HSE06 makes a false magnet of this electrode (0.12 μB on its average atom), which its values here include. In HSE06 the spins of far atoms differ from the clean stack's, which adds noise to that energy.", "HSE06": 0.26, "LAK": 0.26, "r²SCAN": 0.24, "PBEsol": 0.13}], "agreement": {"margin": 0.02, "all methods": {"on_each_member's_sign": {"agree": 5, "disagree": 0, "too_close_to_tell": 2}, "on_each_pair's_order": {"agree": 9, "disagree": 2, "too_close_to_tell": 10}}, "r²SCAN against LAK": {"on_each_member's_sign": {"agree": 6, "disagree": 0, "too_close_to_tell": 1}, "on_each_pair's_order": {"agree": 17, "disagree": 0, "too_close_to_tell": 4}, "mean_difference": -0.0114, "mean_absolute_difference_as_percent_of_the_mean_size": 7.8, "mean_absolute_difference_in_changes_between_members_as_percent_of_their_mean_size": 14.0}, "PBEsol against LAK": {"on_each_member's_sign": {"agree": 6, "disagree": 0, "too_close_to_tell": 1}, "on_each_pair's_order": {"agree": 14, "disagree": 0, "too_close_to_tell": 7}, "mean_difference": -0.0586, "mean_absolute_difference_as_percent_of_the_mean_size": 40.2, "mean_absolute_difference_in_changes_between_members_as_percent_of_their_mean_size": 61.2}, "HSE06 against LAK": {"on_each_member's_sign": {"agree": 4, "disagree": 0, "too_close_to_tell": 2}, "on_each_pair's_order": {"agree": 7, "disagree": 2, "too_close_to_tell": 6}, "mean_difference": -0.0433, "mean_absolute_difference_as_percent_of_the_mean_size": 32.5, "mean_absolute_difference_in_changes_between_members_as_percent_of_their_mean_size": 70.5}}}]}